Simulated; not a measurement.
{"material": "Ho on BeTe(110)", "family": "semiconductors under one contact", "design": {"semiconductor": "BeTe", "face": "(110)", "contact": "Ho"}, "name": "Ho on BeTe(110)", "semiconductor": "BeTe", "semiconductor_face": "(110)", "contact": "Ho", "contact_structure": "hcp", "contact_space_group": "P6_3/mmc", "spin": "none, so any magnetic order is left out", "terminating_element": null, "segregated_element": null, "method": "Periodic cells of alternating semiconductor and contact, each with two interfaces and its own orientation of the contact, which takes the strain. The learned potential PET-MAD chose each cell's endings and arrangement. Our DFT code then relaxed all but the semiconductor's middle in r²SCAN (PAW, 480 eV). A barrier joins r²SCAN's Fermi level to the bulk's HSE06 band edges through the electrostatic potential in that middle, with spin–orbit coupling in the valence edge. It and the interface energy are means of the cell's two interfaces. The interface energy is against the bulk semiconductor and the strained contact, whose strain energy is the learned potential's, at the chemical potentials given, which are in the middle of any range that is left free, and against the pure element for any added atoms. That with no reservoir has each cell at the potentials that favour it least, of those that the two crystals allow. A relaxation has settled once its forces are under 0.12 eV/Å and the next step promises under 0.03 eV, or once they are under 0.35 eV/Å and two steps have gained under 0.03 eV.", "check_against_measurements": {"summary": "The calculated electron barriers were compared with 84 published values, for cleanly laid metals and a few silicides on 16 semiconductors, and their difference between two semiconductors under one contact was 0.42 eV off (root mean square), or 0.38 eV without two partly finished cases. Diamond, SiC, GaN and ZnO were then set aside, as their barriers had been 0.6 to 1.2 eV off in separate checks of changing the contact, and on the other eleven it was 0.30 eV off, against 0.58 eV for predicting none, with barriers that were 0.16 eV too low on average, and nearly 0.4 eV on ZnS, ZnTe and CdTe. The difference between two contacts on one III–V crystal was worse than predicting none, and so was that between two nitrides or other such compounds on Si or Ge. On Ge, counting a later comparison, six of the seven contacts that were calculated under 0.35 eV measure 0.49 to 0.60. The ordered alloys, InAs, GaSb, AlSb, AlP, BP, BAs, BeTe, CdSe, the polar faces of CdS, compound contacts on any of these but Si and Ge, hole barriers, interface energies and the effect of changing the face are unchecked.", "properties": {"electron barrier": {"bar": "missed, with an error in a change of 0.42 eV, against a bar of 0.40 and 1.50 for predicting no change, once two partly finished cases are counted", "least_change_taken_as_resolved": "0.45 eV"}}, "failed": {"a barrier's change between two contacts on one III–V crystal": "an error in a change of 0.22 eV, against a bar of 0.40 and 0.17 for predicting no change", "a barrier's change between two nitrides or other such compounds on Si or Ge": "an error in a change of 0.36 eV, against a bar of 0.40 and 0.26 for predicting no change"}}, "known_limit": "Where our DFT code holds a lanthanide's 4f shell in the core, it uses pslibrary's PAW files with an added f projector. That projector was set by agreement with VASP, so a repeat in VASP isn't wholly independent.", "notes": ["the 4f electrons of Ho are held in the core, as for a trivalent atom", "every interface is clean and at 0 K; the search lets the outer 3 to 4 Å of each crystal mix, which for a reactive metal can take up most or all of the contact, as that may be only 11 Å thick", "the search is short and can miss the lowest arrangement, and the barriers have no image lowering or band bending", "the k-mesh is shifted to leave out the zone's centre, so states at a band's very edge aren't sampled; a negative barrier means that the Fermi level lies in the band, and its size is rough", "VASP supplied the band edges' small steps from the k-mesh to the true extrema, and the spin–orbit shift", "the learned potential was given Y in place of Ho"], "caution": "Some of these results are doubtful; see the notes after them.", "electron_barrier_eV": 0.87, "hole_barrier_eV": 1.54, "hse06_band_gap_eV": 2.41, "interface_energy_J_per_m2": -2.17, "interface_energy_with_no_reservoir_J_per_m2": -1.6, "values_are": "means over the cells", "cells_without_a_result": 0, "barrier_standard_error_eV": 0.14, "barrier_standard_error_is": "from the 0.14 eV by which such a contact's cells usually scatter", "chemical_potentials_against_the_elements_eV": {"Be": -0.47, "Te": -0.47, "Ho": 0.0}, "cells": [{"contact_face": "(10-11)", "contact_strains_percent": [4.9, -6.2], "area_angstrom2": 45.3, "formula": "Be27Ho19Te34", "electron_barrier_eV": 0.87, "hole_barrier_eV": 1.54, "interface_energy_J_per_m2": -2.17, "k_mesh": [4, 4, 1], "largest_force_eV_per_angstrom": 0.059, "relaxation_settled": true, "thickest_mixed_layer_angstrom": 5.4, "contact_atoms": 19, "contact_atoms_over_3.6_angstrom_from_the_semiconductors": 1, "structure_from_the_learned_potential": {"lattice_angstrom": [[4.002, 5.66, 0.0], [-4.002, 5.66, 0.0], [1.622, -0.807, 45.894]], "species": ["Ho", "Ho", "Te", "Ho", "Ho", "Ho", "Te", "Te", "Te", "Ho", "Ho", "Be", "Be", "Te", "Te", "Te", "Te", "Be", "Be", "Be", "Be", "Te", "Te", "Te", "Te", "Be", "Be", "Te", "Te", "Be", "Be", "Te", "Te", "Be", "Be", "Te", "Te", "Be", "Be", "Te", "Te", "Be", "Be", "Te", "Te", "Be", "Be", "Te", "Te", "Be", "Be", "Te", "Te", "Be", "Be", "Be", "Be", "Te", "Te", "Te", "Be", "Be", "Te", "Be", "Ho", "Te", "Ho", "Ho", "Te", "Te", "Ho", "Ho", "Te", "Ho", "Ho", "Ho", "Ho", "Ho", "Ho", "Ho"], "cartesian_positions_angstrom": [[-1.254, 6.097, -24.186], [3.552, 7.753, -18.491], [5.088, 3.762, -19.66], [2.169, 4.432, -18.53], [2.755, 0.424, -18.497], [0.91, 8.333, -16.646], [-0.249, 4.2, -16.243], [-3.78, 5.669, -16.289], [1.3, 7.127, -13.947], [2.205, 4.158, -14.437], [-1.604, 5.945, -13.955], [1.888, 8.424, -11.953], [-1.972, 8.276, -12.155], [-0.029, 4.095, -12.022], [0.083, 10.098, -12.033], [1.958, 7.044, -9.973], [-1.956, 7.073, -10.029], [0.006, 5.586, -9.995], [-0.007, 11.386, -9.961], [1.974, 8.481, -7.983], [-1.993, 8.506, -7.988], [-0.015, 4.212, -8.003], [-0.006, 9.916, -8.008], [-2.001, 7.075, -6.004], [2.001, 7.075, -6.004], [-4.002, 5.66, -6.004], [0.0, 5.66, -6.004], [0.0, 9.905, -4.002], [0.0, 4.245, -4.002], [-2.001, 8.49, -4.002], [-2.001, 2.83, -4.002], [-2.001, 7.075, -2.001], [2.001, 7.075, -2.001], [0.0, 0.0, -2.001], [0.0, 5.66, -2.001], [0.0, 9.905, 0.0], [0.0, 4.245, 0.0], [2.001, 2.83, 0.0], [-2.001, 2.83, 0.0], [-2.001, 7.075, 2.001], [2.001, 7.075, 2.001], [-4.002, 5.66, 2.001], [0.0, 5.66, 2.001], [0.0, 9.905, 4.002], [0.0, 4.245, 4.002], [2.001, 2.83, 4.002], [-2.001, 2.83, 4.002], [-2.001, 7.075, 6.004], [2.001, 7.075, 6.004], [-4.002, 5.66, 6.004], [0.0, 5.66, 6.004], [0.001, 4.261, 8.005], [0.007, 9.866, 8.024], [2.025, 8.491, 7.966], [-2.024, 8.479, 8.011], [-0.013, 5.76, 9.921], [-0.001, 11.24, 9.999], [2.058, 7.058, 9.952], [-2.073, 7.07, 10.074], [0.022, 4.462, 11.989], [2.154, 8.377, 11.967], [1.86, 2.833, 12.079], [-0.019, 9.76, 12.139], [2.879, 7.37, 13.777], [0.342, 7.082, 13.882], [-2.69, 7.307, 14.305], [-1.93, 4.341, 14.396], [2.906, 7.106, 16.415], [0.596, 4.942, 16.109], [0.514, 9.065, 16.961], [2.186, 4.49, 18.743], [-2.5, 2.674, 19.987], [0.339, 1.802, 19.12], [-0.918, 6.459, 18.247], [2.42, 2.384, 21.431], [3.823, 5.529, 21.661], [-1.812, 5.579, 24.225], [1.025, 8.37, 23.563], [1.527, 3.127, 24.764], [2.827, 5.813, 24.898]]}, "structure_relaxed_in_r2scan": {"lattice_angstrom": [[4.002, 5.66, 0.0], [-4.002, 5.66, 0.0], [1.202, -1.371, 45.273]], "species": ["Ho", "Ho", "Te", "Ho", "Ho", "Ho", "Te", "Te", "Te", "Ho", "Ho", "Be", "Be", "Te", "Te", "Te", "Te", "Be", "Be", "Be", "Be", "Te", "Te", "Te", "Te", "Be", "Be", "Te", "Te", "Be", "Be", "Te", "Te", "Be", "Be", "Te", "Te", "Be", "Be", "Te", "Te", "Be", "Be", "Te", "Te", "Be", "Be", "Te", "Te", "Be", "Be", "Te", "Te", "Be", "Be", "Be", "Be", "Te", "Te", "Te", "Be", "Be", "Te", "Be", "Ho", "Te", "Ho", "Ho", "Te", "Te", "Ho", "Ho", "Te", "Ho", "Ho", "Ho", "Ho", "Ho", "Ho", "Ho"], "cartesian_positions_angstrom": [[-1.035, 6.569, -24.005], [3.761, 7.804, -18.476], [5.189, 3.604, -19.391], [2.298, 4.492, -18.404], [2.892, 0.455, -18.545], [1.025, 8.322, -16.528], [-0.177, 4.267, -16.232], [-3.703, 5.665, -16.221], [1.377, 7.087, -13.866], [2.244, 4.134, -14.454], [-1.546, 6.024, -13.998], [1.892, 8.43, -11.924], [-1.972, 8.314, -12.138], [-0.047, 4.107, -12.025], [0.088, 10.091, -12.027], [1.951, 7.038, -9.952], [-1.972, 7.086, -10.015], [-0.02, 5.589, -10.019], [-0.005, 11.379, -9.978], [1.98, 8.481, -7.988], [-1.99, 8.503, -8.002], [-0.014, 4.221, -7.999], [0.002, 9.922, -8.003], [-2.001, 7.075, -6.004], [2.001, 7.075, -6.004], [-4.002, 5.66, -6.004], [0.0, 5.66, -6.004], [0.0, 9.905, -4.002], [0.0, 4.245, -4.002], [-2.001, 8.49, -4.002], [-2.001, 2.83, -4.002], [-2.001, 7.075, -2.001], [2.001, 7.075, -2.001], [0.0, 0.0, -2.001], [0.0, 5.66, -2.001], [0.0, 9.905, 0.0], [0.0, 4.245, 0.0], [2.001, 2.83, 0.0], [-2.001, 2.83, 0.0], [-2.001, 7.075, 2.001], [2.001, 7.075, 2.001], [-4.002, 5.66, 2.001], [0.0, 5.66, 2.001], [0.0, 9.905, 4.002], [0.0, 4.245, 4.002], [2.001, 2.83, 4.002], [-2.001, 2.83, 4.002], [-2.001, 7.075, 6.004], [2.001, 7.075, 6.004], [-4.002, 5.66, 6.004], [0.0, 5.66, 6.004], [0.012, 4.284, 8.001], [0.015, 9.89, 8.012], [2.036, 8.51, 7.971], [-2.009, 8.499, 8.016], [0.022, 5.778, 9.947], [0.02, 11.284, 10.011], [2.078, 7.108, 9.952], [-2.03, 7.107, 10.06], [0.087, 4.501, 11.996], [2.176, 8.491, 11.948], [1.928, 2.868, 12.097], [0.034, 9.843, 12.11], [2.962, 7.498, 13.743], [0.397, 7.156, 13.818], [-2.63, 7.33, 14.271], [-1.896, 4.384, 14.416], [2.847, 7.196, 16.379], [0.594, 5.103, 16.048], [0.534, 9.142, 16.865], [2.426, 4.821, 18.649], [-2.473, 2.7, 20.255], [0.369, 2.402, 18.961], [-0.964, 6.641, 18.199], [2.519, 2.755, 21.214], [4.155, 5.884, 21.311], [-2.085, 4.733, 23.936], [0.16, 7.47, 23.725], [0.695, 2.463, 23.9], [2.69, 5.119, 24.327]]}}], "notes_on_the_results": {"notes": ["in cell 1 the two interfaces together are rich in the semiconductor's anions, as the search could choose among a face's endings and add atoms; a real contact with fewer to draw on could have another barrier", "in its cell the two crystals have mixed, so the interface isn't abrupt: the barrier there is that of the mixed layer found, and not of the contact's own crystal and face, and the interface energy includes the heat of that reaction, as far as this thin cell and short search let it go", "the search could add or remove atoms at the chemical potentials given, as if from a reservoir, and the interface energy includes what that gained; had the two crystals been their only source, with pure elements left over, the same cells would give −1.60 J/m², or less if those elements reacted in turn"]}, "run_times": ["structure search with the learned potential PET-MAD, 4 runs (80 to 182 atoms): 464 to 780 s each on 16 vCPUs (AMD EPYC, Intel Xeon).", "r²SCAN relaxation in our DFT code (80 atoms): 577 s on 16 vCPUs (Intel Xeon).", "r²SCAN single point in our DFT code (80 atoms): 379 s on 16 vCPUs (AMD EPYC)."]}